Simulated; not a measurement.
{"formula": "YTi2Si2", "space_group": "I4/mmm", "property": "altermagnetism and spin splitting", "method": {"name": "r²SCAN", "program": "dft", "known_error": "Its classing of a given order agreed with a second analysis for all 137 antiferromagnets in our tests, so it is as sure as the calculated order and structure."}, "notes": ["The remaining notes are on the crystal's structure and ground state.", "r²SCAN can give a metal moments that are too large, or that the real one lacks, and can choose the wrong order."], "caution": "The crystal's structure or ground state is in some doubt; see the notes after the results.", "values": {"is_altermagnet": false, "largest_spin_moment_within_a_sphere_μB": 0.7}, "structure": {"cell": {"a": 4.017, "c": 11.485}, "sites": [["Y", "2a", 0, 0, 0], ["Ti", "4d", 0, 0.5, 0.25], ["Si", "4e", 0, 0, 0.3958]], "relaxed_in": "r²SCAN", "starting_structure": "a calculated one from the Open Quantum Materials Database"}, "ground_state": {"method": "r²SCAN", "program": "dft", "energy_above_hull_meV_per_atom": 52, "magnetic_order": "antiferromagnetic"}, "notes_on_the_results": {"notes": ["In the calculated order, spins are opposed in 1/4 of the Ti–Ti pairs at 2.84 Å and in half at 4.02 Å. The real crystal's pattern can be another.", "It isn't an altermagnet, since a translation takes one spin's atoms to the other's, which makes the two spins' bands the same at every k-point. None of the orders that were searched is one.", "The remaining notes are on the crystal's structure and ground state.", "In its magnetic order, a distortion strains the crystal by up to 0.3% and shifts atoms by up to 0.02 Å, which is averaged out in the structure that is given."]}}